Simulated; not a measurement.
{"formula": "Na2SO3", "space_group": "P-3", "property": "electronic permittivity and Born charges", "method": {"name": "HSE06 perturbation theory, with the ions held, on the structure from r²SCAN", "program": "dft", "known_error": "In our tests of HSE06 on 19 crystals without moments, the electronic permittivity was typically 2% from the measured one, and at worst 35% too low."}, "notes": ["The indices and the reflectance, at normal incidence, hold well below the gap and above the vibrations, and the polarisability is by Clausius and Mossotti's relation. A single permittivity is a mean over directions, and the single index and the reflectance follow from the mean electronic permittivity. The principal indices are listed lowest first, and the birefringence is their spread.", "Tensors have x along a and y in the plane of a and b, and a Born tensor is that of the atom at its site's listed position, with a row for each direction of the field. An element's sites are numbered in the structure's order.", "The structure's stability wasn't tested in HSE06.", "The remaining notes are on the crystal's structure and ground state.", "The gap in r²SCAN is typically 20 to 30% too narrow, by our tests."], "caution": "The crystal's structure or ground state is in some doubt; see the notes after the results.", "values": {"electronic_permittivity": 2.39, "refractive_index": 1.55, "principal_refractive_indices": [1.511, 1.564, 1.564], "birefringence": 0.053, "reflectance_below_the_gap": 0.046, "electronic_polarisability_Å3_per_formula_unit": 5.89, "electronic_permittivity_tensor": [[2.45, 0, 0], [0, 2.45, 0], [0, 0, 2.28]], "born_charges_e": [{"site": "Na1", "mean": 1.19, "tensor": [[1.22, 0.1, 0], [-0.1, 1.22, 0], [0, 0, 1.15]]}, {"site": "Na2", "mean": 1.13, "tensor": [[1.22, 0.06, 0], [-0.06, 1.22, 0], [0, 0, 0.95]]}, {"site": "Na3", "mean": 1.09, "tensor": [[1.03, -0.05, 0], [0.05, 1.03, 0], [0, 0, 1.2]]}, {"site": "S", "mean": 2.11, "tensor": [[2.55, 0.01, 0], [-0.01, 2.55, 0], [0, 0, 1.22]]}, {"site": "O", "mean": -1.45, "tensor": [[-1.1, -0.34, 0.18], [-0.32, -2.1, 0.74], [0.04, 0.25, -1.16]]}]}, "measured": ["The measured refractive index is 1.517, for light polarised along c, in white light, by grain immersion in oils, on a powder (Swanson et al., NBS Circular 539, 1954).", "The measured refractive index is 1.568, for light polarised in the basal plane, in white light, by grain immersion in oils, on a powder (Swanson et al., NBS Circular 539, 1954).", "An index that is measured with visible or near-infrared light lies above its long-wavelength limit, and the more so the nearer the light is to the gap.", "Measured: refractive index 1.565.", "Measured: refractive index 1.565 (hexagonal, at 589 nm, anisotropic crystal)."], "structure": {"cell": {"a": 5.45, "c": 6.051}, "sites": [["Na", "1a", 0, 0, 0], ["Na", "1b", 0, 0, 0.5], ["Na", "2d", "1/3", "2/3", 0.1598], ["S", "2d", "1/3", "2/3", 0.664], ["O", "6g", 0.1213, 0.3809, 0.7669]], "relaxed_in": "r²SCAN", "starting_structure": "a calculated one from the Materials Project"}, "ground_state": {"method": "r²SCAN", "program": "dft", "energy_above_hull_meV_per_atom": 69, "magnetic_order": "none"}, "notes_on_the_results": {"notes": ["The remaining notes are on the crystal's structure and ground state.", "Learned potentials relaxed some other structures of this formula and put them higher, and DFT didn't calculate them, so one may still be lower."]}, "run_times": {"this_property": ["HSE06 single point (12 atoms, 18 k-points): 6 s on 16 vCPUs (AMD EPYC).", "HSE06 DFPT permittivity and Born charges with their ground state (12 atoms, 18 k-points, further k-points of its own for the field's response): 24 s on 16 vCPUs (AMD EPYC).", "Together these used 8.0 vCPU-minutes."]}}